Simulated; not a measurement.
{"material": "amorphous Hf₀.₉P₀.₁O₂.₀₅ on 4H-SiC", "family": "amorphous insulators on GaN and silicon carbide", "design": {"channel": "4H-SiC", "host": "Hf", "guest": "P", "share": 0.1, "nitrogen": 0}, "what": "one periodic stack of amorphous Hf₀.₉P₀.₁O₂.₀₅ and 4H-SiC(0001), with two interfaces", "formula": "Hf32C120H24O86P4Si120", "method": "Quenched from the melt with the learned potential PET-MAD, and partly relaxed in r²SCAN with the channel's inner planes held. The barriers use this stack's line-up, HSE06 edges for the channel, and dielectric-dependent PBE0 edges for the vibrating glass. The channel is two mirrored halves, whose backs are capped with hydrogen and face each other across a gap.", "check_against_measurements": {"summary": "Barriers for holes were compared with 18 photoemission values from three groups, mostly of simple oxides on GaN. A change of insulator within one group's values was 0.63 eV off, against 1.03 eV for predicting no change, but among the metal oxides alone it was hardly better than predicting no change. Barriers for electrons failed the same check (1.6 eV off, no better than no change), and oxynitrides, the interface's own dipole and the other properties are unchecked.", "properties": {"barrier for holes": {"bar": "missed, with an error in a change of 0.63 eV, where 0.5 was allowed and predicting no change gives 1.03", "least_change_taken_as_resolved": "0.65 eV"}}, "failed": {"barrier for electrons": "an error in a change of 1.63 eV, against a bar of 0.50 and 1.60 for predicting no change"}}, "known_limit": "Against 12 measured cases on GaN and SiC, ten of this method's conduction edges were within about 0.8 eV, as often high as low. MgO's was about 3 eV too low, and that of an oxide of Al and Ti 1.5 eV too high. So a change in the barrier for electrons between insulators was no better than predicting none.", "caveats": ["By our own rule, a cell is partly crystallised if its cations' strongest Bragg peak is over half a perfect crystal's. Glassy ones have 0.15 to 0.4 of it, and some lie between.", "The hybrid's gaps of these glasses can miss those of real films by about 2 eV either way. Silica's is 9.9 eV against a measured 8.9 (Afanas'ev and Stesmans, 2000), and MgO's barriers on GaN are 2.3 eV for holes and 0.1 for electrons, against a measured 1.2 and 2.8 (Supardan and colleagues, 2019)."], "against_photoemission": "This very pair wasn't compared. In the check's HfO₂ on 4H-SiC, the insulator's conduction edge over the channel's valence edge is 0.23 eV above one group's measured value, and the barrier for holes is 0.57 eV above one group's measured value. This design may miss by another amount.", "quench_ps": 13.8, "partly_crystallised": false, "strongest_bragg_peak_of_the_cations": 0.236, "barriers_ev": {"electrons": 0.932, "holes": 2.328}, "r2scan_gap_at_one_k_point_ev": 2.28, "largest_force_left_ev_angstrom": 0.25, "structure_from_learned_potential": {"lattice_angstrom": [[9.228, 5.328, 0.0], [-9.228, 5.328, 0.0], [0.0, 0.0, 48.12]], "sites_fractional": [["Si", 0.0009, 0.5003, 0.5701], ["Si", 0.1656, 0.8353, 0.5696], ["Si", 0.999, 0.0009, 0.5698], ["Si", 0.1674, 0.3387, 0.571], ["Si", 0.3348, 0.6692, 0.5694], ["Si", 0.3325, 0.1659, 0.5694], ["Si", 0.4976, 0.4987, 0.5696], ["Si", 0.6641, 0.8358, 0.5692], ["Si", 0.4974, 0.0016, 0.5671], ["Si", 0.6671, 0.3343, 0.5692], ["Si", 0.8299, 0.6689, 0.5701], ["Si", 0.8301, 0.1663, 0.5692], ["C", 0.1659, 0.6674, 0.557], ["C", 0.3306, 0.0002, 0.5553], ["C", 0.1657, 0.1693, 0.5576], ["C", 0.3335, 0.5016, 0.5564], ["C", 0.4995, 0.8345, 0.5557], ["C", 0.4999, 0.333, 0.5565], ["C", 0.6641, 0.6682, 0.5567], ["C", 0.8323, 0.0008, 0.5566], ["C", 0.6662, 0.169, 0.5557], ["C", 0.8342, 0.5031, 0.5573], ["C", 0.9975, 0.8336, 0.5566], ["C", 0.9984, 0.3333, 0.5567], ["Si", 0.1663, 0.6665, 0.5175], ["Si", 0.3325, 1.0, 0.5168], ["Si", 0.1663, 0.1673, 0.5178], ["Si", 0.3332, 0.5001, 0.5174], ["Si", 0.4999, 0.8329, 0.5169], ["Si", 0.4999, 0.333, 0.5173], ["Si", 0.6661, 0.667, 0.5174], ["Si", 0.8333, 0.0001, 0.5173], ["Si", 0.6668, 0.1675, 0.5168], ["Si", 0.8338, 0.5008, 0.5176], ["Si", 0.9994, 0.8332, 0.5174], ["Si", 0.9999, 0.3333, 0.5175], ["C", 0.1667, 0.5, 0.5042], ["C", 0.3333, 0.8333, 0.5042], ["C", 0.1667, 1.0, 0.5042], ["C", 0.3333, 0.3333, 0.5042], ["C", 0.5, 0.6667, 0.5042], ["C", 0.5, 0.1667, 0.5042], ["C", 0.6667, 0.5, 0.5042], ["C", 0.8333, 0.8333, 0.5042], ["C", 0.6667, 1.0, 0.5042], ["C", 0.8333, 0.3333, 0.5042], ["C", 0.0, 0.6667, 0.5042], ["C", 0.0, 0.1667, 0.5042], ["Si", 0.1667, 0.5, 0.4648], ["Si", 0.3333, 0.8333, 0.4648], ["Si", 0.1667, 1.0, 0.4648], ["Si", 0.3333, 0.3333, 0.4648], ["Si", 0.5, 0.6667, 0.4648], ["Si", 0.5, 0.1667, 0.4648], ["Si", 0.6667, 0.5, 0.4648], ["Si", 0.8333, 0.8333, 0.4648], ["Si", 0.6667, 1.0, 0.4648], ["Si", 0.8333, 0.3333, 0.4648], ["Si", 0.0, 0.6667, 0.4648], ["Si", 0.0, 0.1667, 0.4648], ["C", 0.1667, 0.6667, 0.4517], ["C", 0.3333, 0.0, 0.4517], ["C", 0.1667, 0.1667, 0.4517], ["C", 0.3333, 0.5, 0.4517], ["C", 0.5, 0.8333, 0.4517], ["C", 0.5, 0.3333, 0.4517], ["C", 0.6667, 0.6667, 0.4517], ["C", 0.8333, 0.0, 0.4517], ["C", 0.6667, 0.1667, 0.4517], ["C", 0.8333, 0.5, 0.4517], ["C", 0.0, 0.8333, 0.4517], ["C", 0.0, 0.3333, 0.4517], ["Si", 0.1667, 0.6667, 0.4125], ["Si", 0.3333, 0.0, 0.4125], ["Si", 0.1667, 0.1667, 0.4125], ["Si", 0.3333, 0.5, 0.4125], ["Si", 0.5, 0.8333, 0.4125], ["Si", 0.5, 0.3333, 0.4125], ["Si", 0.6667, 0.6667, 0.4125], ["Si", 0.8333, 0.0, 0.4125], ["Si", 0.6667, 0.1667, 0.4125], ["Si", 0.8333, 0.5, 0.4125], ["Si", 0.0, 0.8333, 0.4125], ["Si", 0.0, 0.3333, 0.4125], ["C", 1.0, 0.5, 0.3996], ["C", 0.1667, 0.8333, 0.3996], ["C", 0.0, 0.0, 0.3996], ["C", 0.1667, 0.3333, 0.3996], ["C", 0.3333, 0.6667, 0.3996], ["C", 0.3333, 0.1667, 0.3996], ["C", 0.5, 0.5, 0.3996], ["C", 0.6667, 0.8333, 0.3996], ["C", 0.5, 1.0, 0.3996], ["C", 0.6667, 0.3333, 0.3996], ["C", 0.8333, 0.6667, 0.3996], ["C", 0.8333, 0.1667, 0.3996], ["Si", 1.0, 0.5, 0.3602], ["Si", 0.1667, 0.8333, 0.3602], ["Si", 0.0, 0.0, 0.3602], ["Si", 0.1667, 0.3333, 0.3602], ["Si", 0.3333, 0.6667, 0.3602], ["Si", 0.3333, 0.1667, 0.3602], ["Si", 0.5, 0.5, 0.3602], ["Si", 0.6667, 0.8333, 0.3602], ["Si", 0.5, 1.0, 0.3602], ["Si", 0.6667, 0.3333, 0.3602], ["Si", 0.8333, 0.6667, 0.3602], ["Si", 0.8333, 0.1667, 0.3602], ["C", 0.1667, 0.6667, 0.3471], ["C", 0.3333, 0.0, 0.3471], ["C", 0.1667, 0.1667, 0.3471], ["C", 0.3333, 0.5, 0.3471], ["C", 0.5, 0.8333, 0.3471], ["C", 0.5, 0.3333, 0.3471], ["C", 0.6667, 0.6667, 0.3471], ["C", 0.8333, 0.0, 0.3471], ["C", 0.6667, 0.1667, 0.3471], ["C", 0.8333, 0.5, 0.3471], ["C", 0.0, 0.8333, 0.3471], ["C", 0.0, 0.3333, 0.3471], ["H", 0.1667, 0.6667, 0.3249], ["H", 0.3333, 0.0, 0.3249], ["H", 0.1667, 0.1667, 0.3249], ["H", 0.3333, 0.5, 0.3249], ["H", 0.5, 0.8333, 0.3249], ["H", 0.5, 0.3333, 0.3249], ["H", 0.6667, 0.6667, 0.3249], ["H", 0.8333, 0.0, 0.3249], ["H", 0.6667, 0.1667, 0.3249], ["H", 0.8333, 0.5, 0.3249], ["H", 0.0, 0.8333, 0.3249], ["H", 0.0, 0.3333, 0.3249], ["Si", 0.0016, 0.5037, 0.007], ["Si", 0.1687, 0.8401, 0.999], ["Si", 0.0026, 0.0056, 0.9997], ["Si", 0.1696, 0.3402, 0.9976], ["Si", 0.3424, 0.6718, 0.9976], ["Si", 0.338, 0.1711, 0.9994], ["Si", 0.5018, 0.5001, 0.9992], ["Si", 0.6666, 0.8338, 0.0004], ["Si", 0.5048, 0.0035, 0.0022], ["Si", 0.6651, 0.3358, 0.9984], ["Si", 0.8363, 0.6765, 0.9987], ["Si", 0.8328, 0.1701, 0.9988], ["C", 0.1713, 0.671, 0.0112], ["C", 0.3349, 0.0026, 0.0135], ["C", 0.1701, 0.1733, 0.0117], ["C", 0.3349, 0.5033, 0.0118], ["C", 0.5017, 0.8348, 0.0137], ["C", 0.5021, 0.3355, 0.0134], ["C", 0.6677, 0.6678, 0.0132], ["C", 0.8338, 0.004, 0.0127], ["C", 0.6707, 0.1731, 0.013], ["C", 0.8342, 0.5049, 0.0117], ["C", 0.0033, 0.8382, 0.013], ["C", 0.0014, 0.3355, 0.0128], ["Si", 0.1686, 0.6683, 0.0523], ["Si", 0.3332, 0.0008, 0.0523], ["Si", 0.1679, 0.1683, 0.0515], ["Si", 0.3339, 0.5005, 0.0515], ["Si", 0.5003, 0.8328, 0.0525], ["Si", 0.5, 0.3333, 0.0521], ["Si", 0.6668, 0.6669, 0.0521], ["Si", 0.833, 0.0005, 0.052], ["Si", 0.6673, 0.1678, 0.0522], ["Si", 0.8323, 0.5007, 0.0524], ["Si", 0.0006, 0.8347, 0.052], ["Si", 0.0003, 0.3327, 0.0527], ["C", 0.1667, 0.5, 0.0653], ["C", 0.3333, 0.8333, 0.0653], ["C", 0.1667, 1.0, 0.0653], ["C", 0.3333, 0.3333, 0.0653], ["C", 0.5, 0.6667, 0.0653], ["C", 0.5, 0.1667, 0.0653], ["C", 0.6667, 0.5, 0.0653], ["C", 0.8333, 0.8333, 0.0653], ["C", 0.6667, 1.0, 0.0653], ["C", 0.8333, 0.3333, 0.0653], ["C", 0.0, 0.6667, 0.0653], ["C", 0.0, 0.1667, 0.0653], ["Si", 0.1667, 0.5, 0.1046], ["Si", 0.3333, 0.8333, 0.1046], ["Si", 0.1667, 1.0, 0.1046], ["Si", 0.3333, 0.3333, 0.1046], ["Si", 0.5, 0.6667, 0.1046], ["Si", 0.5, 0.1667, 0.1046], ["Si", 0.6667, 0.5, 0.1046], ["Si", 0.8333, 0.8333, 0.1046], ["Si", 0.6667, 1.0, 0.1046], ["Si", 0.8333, 0.3333, 0.1046], ["Si", 0.0, 0.6667, 0.1046], ["Si", 0.0, 0.1667, 0.1046], ["C", 0.1667, 0.6667, 0.1178], ["C", 0.3333, 0.0, 0.1178], ["C", 0.1667, 0.1667, 0.1178], ["C", 0.3333, 0.5, 0.1178], ["C", 0.5, 0.8333, 0.1178], ["C", 0.5, 0.3333, 0.1178], ["C", 0.6667, 0.6667, 0.1178], ["C", 0.8333, 0.0, 0.1178], ["C", 0.6667, 0.1667, 0.1178], ["C", 0.8333, 0.5, 0.1178], ["C", 0.0, 0.8333, 0.1178], ["C", 0.0, 0.3333, 0.1178], ["Si", 0.1667, 0.6667, 0.157], ["Si", 0.3333, 0.0, 0.157], ["Si", 0.1667, 0.1667, 0.157], ["Si", 0.3333, 0.5, 0.157], ["Si", 0.5, 0.8333, 0.157], ["Si", 0.5, 0.3333, 0.157], ["Si", 0.6667, 0.6667, 0.157], ["Si", 0.8333, 0.0, 0.157], ["Si", 0.6667, 0.1667, 0.157], ["Si", 0.8333, 0.5, 0.157], ["Si", 0.0, 0.8333, 0.157], ["Si", 0.0, 0.3333, 0.157], ["C", 1.0, 0.5, 0.1699], ["C", 0.1667, 0.8333, 0.1699], ["C", 0.0, 0.0, 0.1699], ["C", 0.1667, 0.3333, 0.1699], ["C", 0.3333, 0.6667, 0.1699], ["C", 0.3333, 0.1667, 0.1699], ["C", 0.5, 0.5, 0.1699], ["C", 0.6667, 0.8333, 0.1699], ["C", 0.5, 1.0, 0.1699], ["C", 0.6667, 0.3333, 0.1699], ["C", 0.8333, 0.6667, 0.1699], ["C", 0.8333, 0.1667, 0.1699], ["Si", 1.0, 0.5, 0.2093], ["Si", 0.1667, 0.8333, 0.2093], ["Si", 0.0, 0.0, 0.2093], ["Si", 0.1667, 0.3333, 0.2093], ["Si", 0.3333, 0.6667, 0.2093], ["Si", 0.3333, 0.1667, 0.2093], ["Si", 0.5, 0.5, 0.2093], ["Si", 0.6667, 0.8333, 0.2093], ["Si", 0.5, 1.0, 0.2093], ["Si", 0.6667, 0.3333, 0.2093], ["Si", 0.8333, 0.6667, 0.2093], ["Si", 0.8333, 0.1667, 0.2093], ["C", 0.1667, 0.6667, 0.2224], ["C", 0.3333, 0.0, 0.2224], ["C", 0.1667, 0.1667, 0.2224], ["C", 0.3333, 0.5, 0.2224], ["C", 0.5, 0.8333, 0.2224], ["C", 0.5, 0.3333, 0.2224], ["C", 0.6667, 0.6667, 0.2224], ["C", 0.8333, 0.0, 0.2224], ["C", 0.6667, 0.1667, 0.2224], ["C", 0.8333, 0.5, 0.2224], ["C", 0.0, 0.8333, 0.2224], ["C", 0.0, 0.3333, 0.2224], ["H", 0.1667, 0.6667, 0.2446], ["H", 0.3333, 0.0, 0.2446], ["H", 0.1667, 0.1667, 0.2446], ["H", 0.3333, 0.5, 0.2446], ["H", 0.5, 0.8333, 0.2446], ["H", 0.5, 0.3333, 0.2446], ["H", 0.6667, 0.6667, 0.2446], ["H", 0.8333, 0.0, 0.2446], ["H", 0.6667, 0.1667, 0.2446], ["H", 0.8333, 0.5, 0.2446], ["H", 0.0, 0.8333, 0.2446], ["H", 0.0, 0.3333, 0.2446], ["O", 0.1661, 0.8472, 0.6031], ["O", 0.7454, 0.9351, 0.6562], ["O", 0.7049, 0.9018, 0.9157], ["O", 0.8458, 0.7763, 0.7552], ["O", 0.8424, 0.1873, 0.965], ["O", 0.8397, 0.6538, 0.701], ["Hf", 0.2258, 0.0051, 0.6313], ["O", 0.5343, 0.5275, 0.8708], ["O", 0.3209, 0.9547, 0.8039], ["O", 0.1515, 0.3481, 0.964], ["Hf", 0.1872, 0.2545, 0.8362], ["O", 0.3851, 0.3701, 0.9099], ["Hf", 0.3168, 0.4932, 0.7287], ["O", 0.5982, 0.2566, 0.8619], ["O", 0.7649, 0.8218, 0.865], ["Hf", 0.9912, 0.7348, 0.736], ["Hf", 0.8448, 0.3239, 0.6297], ["O", 0.4991, 0.0002, 0.6005], ["Hf", 0.5297, 0.0593, 0.8904], ["Hf", 0.5475, 0.8688, 0.7387], ["Hf", 0.7633, 0.6668, 0.8881], ["O", 0.3893, 0.9842, 0.6514], ["O", 0.1501, 0.8095, 0.7652], ["O", 0.1709, 0.1293, 0.6535], ["O", 0.4351, 0.8926, 0.9176], ["O", 0.0039, 0.8378, 0.65], ["O", 0.5368, 0.978, 0.6993], ["O", 0.7395, 0.1335, 0.8811], ["O", 0.9648, 0.1353, 0.699], ["Hf", 0.5737, 0.7133, 0.6807], ["O", 0.866, 0.3455, 0.8346], ["O", 0.2685, 0.4061, 0.8667], ["O", 0.5029, 0.4874, 0.6032], ["O", 0.7261, 0.4526, 0.9064], ["O", 0.6814, 0.1439, 0.6538], ["O", 0.9311, 0.8165, 0.9081], ["Hf", 0.8471, 0.8561, 0.9411], ["Hf", 0.138, 0.267, 0.6723], ["Hf", 0.847, 0.0153, 0.8816], ["O", 0.825, 0.4874, 0.6493], ["O", 0.3523, 0.1669, 0.9655], ["O", 0.0065, 0.3363, 0.6524], ["Hf", 0.4647, 0.118, 0.8297], ["O", 0.698, 0.8875, 0.7667], ["P", 0.1457, 0.2471, 0.78], ["O", 0.5134, 0.0061, 0.9686], ["O", 0.8444, 0.3099, 0.7817], ["O", 0.3631, 0.6851, 0.9641], ["Hf", 0.2757, 0.1365, 0.7245], ["Hf", 0.811, 0.3714, 0.8779], ["O", 0.1068, 0.438, 0.7302], ["Hf", 0.8956, 0.3293, 0.7402], ["O", 0.3297, 0.1543, 0.6031], ["Hf", 0.6297, 0.4692, 0.6308], ["O", 0.0039, 0.1761, 0.7621], ["O", 0.4996, 0.4883, 0.9659], ["Hf", 0.9916, 0.2665, 0.9356], ["O", 0.4596, 0.6534, 0.7559], ["Hf", 0.527, 0.166, 0.6822], ["O", 0.663, 0.3475, 0.965], ["O", 0.87, 0.5073, 0.7397], ["Hf", 0.6653, 0.4745, 0.7208], ["P", 0.2989, 0.9378, 0.7729], ["O", 0.1622, 0.6709, 0.6558], ["Hf", 0.6027, 0.4538, 0.8374], ["P", 0.7652, 0.2855, 0.8097], ["P", 0.3912, 0.4768, 0.8883], ["O", 0.8097, 0.6705, 0.6045], ["Hf", 0.883, 0.9825, 0.7404], ["O", 0.5235, 0.3106, 0.6573], ["O", 0.2613, 0.3022, 0.7066], ["O", 0.5266, 0.5475, 0.706], ["O", 0.1737, 0.3642, 0.6043], ["O", 0.0031, 0.4881, 0.6048], ["O", 0.5057, 0.2689, 0.7159], ["O", 0.8408, 0.6958, 0.9656], ["O", 0.6092, 0.497, 0.7567], ["O", 0.3908, 0.7038, 0.7085], ["O", 0.8139, 0.1637, 0.6033], ["Hf", 0.5636, 0.401, 0.9352], ["O", 0.3387, 0.6726, 0.6032], ["O", 0.4135, 0.9099, 0.7592], ["O", 0.1524, 0.1321, 0.7977], ["O", 0.6478, 0.1235, 0.8134], ["O", 0.391, 0.6077, 0.9012], ["O", 0.4771, 0.1666, 0.9174], ["O", 0.3887, 0.2642, 0.8331], ["O", 0.0645, 0.9699, 0.7283], ["O", 0.1519, 0.3557, 0.8021], ["O", 0.3991, 0.9777, 0.859], ["O", 0.664, 0.3541, 0.8077], ["O", 0.1191, 0.7405, 0.7035], ["O", 0.2724, 0.3239, 0.7589], ["Hf", 0.3183, 0.8216, 0.6837], ["O", 0.7626, 0.0949, 0.7346], ["Hf", 0.6418, 0.6737, 0.7753], ["O", 0.3239, 0.0813, 0.7608], ["O", 0.9529, 0.3743, 0.9061], ["O", 0.9756, 0.1024, 0.9153], ["O", 0.6683, 0.8497, 0.6042], ["O", 0.3174, 0.0202, 0.6978], ["Hf", 0.577, 0.9471, 0.6316], ["Hf", 0.974, 0.6638, 0.6696], ["Hf", 0.5122, 0.7505, 0.9325], ["O", 0.6823, 0.3445, 0.6038], ["O", 0.0116, 0.122, 0.854], ["O", 0.4546, 0.775, 0.6562], ["O", 0.1828, 0.8513, 0.9652], ["O", 0.9895, 0.9876, 0.604], ["O", 0.7066, 0.8655, 0.7095], ["Hf", 0.765, 0.0868, 0.6904], ["O", 0.6747, 0.6563, 0.6519], ["O", 0.7621, 0.278, 0.7019], ["O", 0.7966, 0.5461, 0.8569], ["O", 0.9947, 0.0052, 0.9663], ["Hf", 0.8355, 0.8438, 0.6296], ["Hf", 0.2042, 0.5277, 0.6308], ["Hf", 0.3631, 0.0014, 0.9461], ["O", 0.6112, 0.6031, 0.8128], ["O", 0.2927, 0.4719, 0.6608], ["O", 0.64, 0.636, 0.923], ["O", 0.664, 0.8273, 0.9664]]}, "structure_after_r2scan": {"lattice_angstrom": [[9.228, 5.328, 0.0], [-9.228, 5.328, 0.0], [0.0, 0.0, 48.12]], "sites_fractional": [["Si", 0.0004, 0.4981, 0.5702], ["Si", 0.1651, 0.8331, 0.5696], ["Si", 0.9988, 0.9989, 0.5699], ["Si", 0.1671, 0.3367, 0.5709], ["Si", 0.3345, 0.6677, 0.5695], ["Si", 0.3321, 0.1641, 0.5696], ["Si", 0.4973, 0.4971, 0.5696], ["Si", 0.6639, 0.8338, 0.5691], ["Si", 0.4972, 0.0001, 0.5673], ["Si", 0.6666, 0.3323, 0.5691], ["Si", 0.8294, 0.6667, 0.57], ["Si", 0.8296, 0.1642, 0.5692], ["C", 0.1656, 0.6656, 0.5572], ["C", 0.3304, 0.9987, 0.5556], ["C", 0.1655, 0.1676, 0.5578], ["C", 0.3333, 0.5002, 0.5566], ["C", 0.4992, 0.8332, 0.5559], ["C", 0.4993, 0.3314, 0.5567], ["C", 0.6637, 0.6664, 0.5568], ["C", 0.8324, 0.9992, 0.5568], ["C", 0.6657, 0.1671, 0.5558], ["C", 0.834, 0.5013, 0.5575], ["C", 0.9973, 0.8318, 0.5568], ["C", 0.9981, 0.3314, 0.5569], ["Si", 0.1662, 0.6662, 0.5176], ["Si", 0.3325, 0.9997, 0.5169], ["Si", 0.1663, 0.167, 0.5178], ["Si", 0.3333, 0.4999, 0.5174], ["Si", 0.4998, 0.8327, 0.5169], ["Si", 0.4997, 0.3326, 0.5173], ["Si", 0.666, 0.6667, 0.5174], ["Si", 0.8334, 0.9999, 0.5173], ["Si", 0.6666, 0.1672, 0.5169], ["Si", 0.8339, 0.5006, 0.5176], ["Si", 0.9993, 0.8328, 0.5174], ["Si", 0.9998, 0.3329, 0.5175], ["C", 0.1667, 0.5, 0.5042], ["C", 0.3333, 0.8333, 0.5042], ["C", 0.1667, 1.0, 0.5042], ["C", 0.3333, 0.3333, 0.5042], ["C", 0.5, 0.6667, 0.5042], ["C", 0.5, 0.1667, 0.5042], ["C", 0.6667, 0.5, 0.5042], ["C", 0.8333, 0.8333, 0.5042], ["C", 0.6667, 1.0, 0.5042], ["C", 0.8333, 0.3333, 0.5042], ["C", 0.0, 0.6667, 0.5042], ["C", 0.0, 0.1667, 0.5042], ["Si", 0.1667, 0.5, 0.4648], ["Si", 0.3333, 0.8333, 0.4648], ["Si", 0.1667, 1.0, 0.4648], ["Si", 0.3333, 0.3333, 0.4648], ["Si", 0.5, 0.6667, 0.4648], ["Si", 0.5, 0.1667, 0.4648], ["Si", 0.6667, 0.5, 0.4648], ["Si", 0.8333, 0.8333, 0.4648], ["Si", 0.6667, 1.0, 0.4648], ["Si", 0.8333, 0.3333, 0.4648], ["Si", 0.0, 0.6667, 0.4648], ["Si", 0.0, 0.1667, 0.4648], ["C", 0.1667, 0.6667, 0.4517], ["C", 0.3333, 0.0, 0.4517], ["C", 0.1667, 0.1667, 0.4517], ["C", 0.3333, 0.5, 0.4517], ["C", 0.5, 0.8333, 0.4517], ["C", 0.5, 0.3333, 0.4517], ["C", 0.6667, 0.6667, 0.4517], ["C", 0.8333, 0.0, 0.4517], ["C", 0.6667, 0.1667, 0.4517], ["C", 0.8333, 0.5, 0.4517], ["C", 0.0, 0.8333, 0.4517], ["C", 0.0, 0.3333, 0.4517], ["Si", 0.1667, 0.6667, 0.4125], ["Si", 0.3333, 0.0, 0.4125], ["Si", 0.1667, 0.1667, 0.4125], ["Si", 0.3333, 0.5, 0.4125], ["Si", 0.5, 0.8333, 0.4125], ["Si", 0.5, 0.3333, 0.4125], ["Si", 0.6667, 0.6667, 0.4125], ["Si", 0.8333, 0.0, 0.4125], ["Si", 0.6667, 0.1667, 0.4125], ["Si", 0.8333, 0.5, 0.4125], ["Si", 0.0, 0.8333, 0.4125], ["Si", 0.0, 0.3333, 0.4125], ["C", 1.0, 0.5, 0.3996], ["C", 0.1667, 0.8333, 0.3996], ["C", 0.0, 0.0, 0.3996], ["C", 0.1667, 0.3333, 0.3996], ["C", 0.3333, 0.6667, 0.3996], ["C", 0.3333, 0.1667, 0.3996], ["C", 0.5, 0.5, 0.3996], ["C", 0.6667, 0.8333, 0.3996], ["C", 0.5, 1.0, 0.3996], ["C", 0.6667, 0.3333, 0.3996], ["C", 0.8333, 0.6667, 0.3996], ["C", 0.8333, 0.1667, 0.3996], ["Si", 1.0, 0.5, 0.3602], ["Si", 0.1667, 0.8333, 0.3602], ["Si", 0.0, 0.0, 0.3602], ["Si", 0.1667, 0.3333, 0.3602], ["Si", 0.3333, 0.6667, 0.3602], ["Si", 0.3333, 0.1667, 0.3602], ["Si", 0.5, 0.5, 0.3602], ["Si", 0.6667, 0.8333, 0.3602], ["Si", 0.5, 1.0, 0.3602], ["Si", 0.6667, 0.3333, 0.3602], ["Si", 0.8333, 0.6667, 0.3602], ["Si", 0.8333, 0.1667, 0.3602], ["C", 0.1667, 0.6667, 0.3471], ["C", 0.3333, 0.0, 0.3471], ["C", 0.1667, 0.1667, 0.3471], ["C", 0.3333, 0.5, 0.3471], ["C", 0.5, 0.8333, 0.3471], ["C", 0.5, 0.3333, 0.3471], ["C", 0.6667, 0.6667, 0.3471], ["C", 0.8333, 0.0, 0.3471], ["C", 0.6667, 0.1667, 0.3471], ["C", 0.8333, 0.5, 0.3471], ["C", 0.0, 0.8333, 0.3471], ["C", 0.0, 0.3333, 0.3471], ["H", 0.1667, 0.6667, 0.3249], ["H", 0.3333, 0.0, 0.3249], ["H", 0.1667, 0.1667, 0.3249], ["H", 0.3333, 0.5, 0.3249], ["H", 0.5, 0.8333, 0.3249], ["H", 0.5, 0.3333, 0.3249], ["H", 0.6667, 0.6667, 0.3249], ["H", 0.8333, 0.0, 0.3249], ["H", 0.6667, 0.1667, 0.3249], ["H", 0.8333, 0.5, 0.3249], ["H", 0.0, 0.8333, 0.3249], ["H", 0.0, 0.3333, 0.3249], ["Si", 0.0006, 0.5008, 0.0067], ["Si", 0.1646, 0.8353, 0.0003], ["Si", 0.0017, 0.0026, 0.0001], ["Si", 0.1666, 0.3354, 0.9975], ["Si", 0.3404, 0.6679, 0.9981], ["Si", 0.3377, 0.1687, 0.9991], ["Si", 0.5018, 0.4965, 0.9979], ["Si", 0.6665, 0.8343, 0.9992], ["Si", 0.5014, 0.999, 0.0017], ["Si", 0.6654, 0.3314, 0.9996], ["Si", 0.835, 0.672, 0.9998], ["Si", 0.8302, 0.1663, 0.9998], ["C", 0.17, 0.6679, 0.0119], ["C", 0.3334, 0.0002, 0.0134], ["C", 0.1697, 0.1703, 0.0117], ["C", 0.3342, 0.4991, 0.0113], ["C", 0.5014, 0.8327, 0.0134], ["C", 0.5015, 0.3333, 0.0132], ["C", 0.6657, 0.6664, 0.0123], ["C", 0.8333, 0.0013, 0.0127], ["C", 0.6673, 0.1675, 0.0134], ["C", 0.8334, 0.5017, 0.0124], ["C", 0.0006, 0.8353, 0.0137], ["C", 0.9998, 0.3329, 0.0129], ["Si", 0.168, 0.6673, 0.0525], ["Si", 0.3331, 0.0007, 0.0523], ["Si", 0.1681, 0.1679, 0.0515], ["Si", 0.334, 0.4995, 0.0512], ["Si", 0.5006, 0.8325, 0.0522], ["Si", 0.4997, 0.3329, 0.052], ["Si", 0.666, 0.6668, 0.0516], ["Si", 0.8325, 0.9996, 0.0519], ["Si", 0.6663, 0.1664, 0.0524], ["Si", 0.8325, 0.5002, 0.0527], ["Si", 1.0, 0.8342, 0.0524], ["Si", 0.0001, 0.3326, 0.0528], ["C", 0.1667, 0.5, 0.0653], ["C", 0.3333, 0.8333, 0.0653], ["C", 0.1667, 1.0, 0.0653], ["C", 0.3333, 0.3333, 0.0653], ["C", 0.5, 0.6667, 0.0653], ["C", 0.5, 0.1667, 0.0653], ["C", 0.6667, 0.5, 0.0653], ["C", 0.8333, 0.8333, 0.0653], ["C", 0.6667, 1.0, 0.0653], ["C", 0.8333, 0.3333, 0.0653], ["C", 0.0, 0.6667, 0.0653], ["C", 0.0, 0.1667, 0.0653], ["Si", 0.1667, 0.5, 0.1046], ["Si", 0.3333, 0.8333, 0.1046], ["Si", 0.1667, 1.0, 0.1046], ["Si", 0.3333, 0.3333, 0.1046], ["Si", 0.5, 0.6667, 0.1046], ["Si", 0.5, 0.1667, 0.1046], ["Si", 0.6667, 0.5, 0.1046], ["Si", 0.8333, 0.8333, 0.1046], ["Si", 0.6667, 1.0, 0.1046], ["Si", 0.8333, 0.3333, 0.1046], ["Si", 0.0, 0.6667, 0.1046], ["Si", 0.0, 0.1667, 0.1046], ["C", 0.1667, 0.6667, 0.1178], ["C", 0.3333, 0.0, 0.1178], ["C", 0.1667, 0.1667, 0.1178], ["C", 0.3333, 0.5, 0.1178], ["C", 0.5, 0.8333, 0.1178], ["C", 0.5, 0.3333, 0.1178], ["C", 0.6667, 0.6667, 0.1178], ["C", 0.8333, 0.0, 0.1178], ["C", 0.6667, 0.1667, 0.1178], ["C", 0.8333, 0.5, 0.1178], ["C", 0.0, 0.8333, 0.1178], ["C", 0.0, 0.3333, 0.1178], ["Si", 0.1667, 0.6667, 0.157], ["Si", 0.3333, 0.0, 0.157], ["Si", 0.1667, 0.1667, 0.157], ["Si", 0.3333, 0.5, 0.157], ["Si", 0.5, 0.8333, 0.157], ["Si", 0.5, 0.3333, 0.157], ["Si", 0.6667, 0.6667, 0.157], ["Si", 0.8333, 0.0, 0.157], ["Si", 0.6667, 0.1667, 0.157], ["Si", 0.8333, 0.5, 0.157], ["Si", 0.0, 0.8333, 0.157], ["Si", 0.0, 0.3333, 0.157], ["C", 1.0, 0.5, 0.1699], ["C", 0.1667, 0.8333, 0.1699], ["C", 0.0, 0.0, 0.1699], ["C", 0.1667, 0.3333, 0.1699], ["C", 0.3333, 0.6667, 0.1699], ["C", 0.3333, 0.1667, 0.1699], ["C", 0.5, 0.5, 0.1699], ["C", 0.6667, 0.8333, 0.1699], ["C", 0.5, 1.0, 0.1699], ["C", 0.6667, 0.3333, 0.1699], ["C", 0.8333, 0.6667, 0.1699], ["C", 0.8333, 0.1667, 0.1699], ["Si", 1.0, 0.5, 0.2093], ["Si", 0.1667, 0.8333, 0.2093], ["Si", 0.0, 0.0, 0.2093], ["Si", 0.1667, 0.3333, 0.2093], ["Si", 0.3333, 0.6667, 0.2093], ["Si", 0.3333, 0.1667, 0.2093], ["Si", 0.5, 0.5, 0.2093], ["Si", 0.6667, 0.8333, 0.2093], ["Si", 0.5, 1.0, 0.2093], ["Si", 0.6667, 0.3333, 0.2093], ["Si", 0.8333, 0.6667, 0.2093], ["Si", 0.8333, 0.1667, 0.2093], ["C", 0.1667, 0.6667, 0.2224], ["C", 0.3333, 0.0, 0.2224], ["C", 0.1667, 0.1667, 0.2224], ["C", 0.3333, 0.5, 0.2224], ["C", 0.5, 0.8333, 0.2224], ["C", 0.5, 0.3333, 0.2224], ["C", 0.6667, 0.6667, 0.2224], ["C", 0.8333, 0.0, 0.2224], ["C", 0.6667, 0.1667, 0.2224], ["C", 0.8333, 0.5, 0.2224], ["C", 0.0, 0.8333, 0.2224], ["C", 0.0, 0.3333, 0.2224], ["H", 0.1667, 0.6667, 0.2446], ["H", 0.3333, 0.0, 0.2446], ["H", 0.1667, 0.1667, 0.2446], ["H", 0.3333, 0.5, 0.2446], ["H", 0.5, 0.8333, 0.2446], ["H", 0.5, 0.3333, 0.2446], ["H", 0.6667, 0.6667, 0.2446], ["H", 0.8333, 0.0, 0.2446], ["H", 0.6667, 0.1667, 0.2446], ["H", 0.8333, 0.5, 0.2446], ["H", 0.0, 0.8333, 0.2446], ["H", 0.0, 0.3333, 0.2446], ["O", 0.1647, 0.8424, 0.6033], ["O", 0.7418, 0.9274, 0.6565], ["O", 0.6269, 0.914, 0.9051], ["O", 0.8413, 0.7657, 0.7558], ["O", 0.8328, 0.1786, 0.966], ["O", 0.8361, 0.6448, 0.7014], ["Hf", 0.2219, 0.0005, 0.6308], ["O", 0.5246, 0.5179, 0.8724], ["O", 0.3161, 0.9493, 0.8039], ["O", 0.1406, 0.3345, 0.964], ["Hf", 0.1789, 0.2417, 0.8365], ["O", 0.3788, 0.3521, 0.9109], ["Hf", 0.3116, 0.4847, 0.7289], ["O", 0.5848, 0.2506, 0.8626], ["O", 0.7583, 0.8149, 0.8659], ["Hf", 0.9856, 0.7229, 0.7363], ["Hf", 0.8422, 0.3186, 0.6296], ["O", 0.4984, 0.9984, 0.6009], ["Hf", 0.5248, 0.0227, 0.8921], ["Hf", 0.5426, 0.8589, 0.739], ["Hf", 0.7567, 0.6601, 0.8887], ["O", 0.384, 0.9781, 0.6517], ["O", 0.1454, 0.7994, 0.7655], ["O", 0.1682, 0.1238, 0.6543], ["O", 0.3787, 0.8584, 0.9184], ["O", 0.0006, 0.8322, 0.6503], ["O", 0.532, 0.9701, 0.6999], ["O", 0.7344, 0.1377, 0.8763], ["O", 0.9605, 0.1312, 0.6992], ["Hf", 0.5696, 0.7046, 0.6804], ["O", 0.8587, 0.3441, 0.8347], ["O", 0.2581, 0.3867, 0.8683], ["O", 0.5022, 0.4855, 0.6034], ["O", 0.7031, 0.4411, 0.9084], ["O", 0.6783, 0.1369, 0.6541], ["O", 0.9305, 0.7963, 0.909], ["Hf", 0.8507, 0.8401, 0.942], ["Hf", 0.1348, 0.2627, 0.6721], ["Hf", 0.827, 0.0095, 0.8797], ["O", 0.8228, 0.4819, 0.6496], ["O", 0.3554, 0.1656, 0.9649], ["O", 0.0035, 0.3307, 0.6523], ["Hf", 0.4612, 0.1036, 0.8312], ["O", 0.6925, 0.8759, 0.7669], ["P", 0.137, 0.2358, 0.7802], ["O", 0.5, 0.9933, 0.968], ["O", 0.8344, 0.3, 0.782], ["O", 0.3583, 0.6786, 0.9647], ["Hf", 0.2683, 0.1263, 0.7241], ["Hf", 0.7926, 0.3577, 0.8785], ["O", 0.1023, 0.4299, 0.7312], ["Hf", 0.8891, 0.3183, 0.7405], ["O", 0.3289, 0.1518, 0.6035], ["Hf", 0.628, 0.4638, 0.6304], ["O", 0.9953, 0.1672, 0.7623], ["O", 0.505, 0.4791, 0.9645], ["Hf", 0.9753, 0.243, 0.9367], ["O", 0.4555, 0.6421, 0.7561], ["Hf", 0.5207, 0.1566, 0.682], ["O", 0.6665, 0.3347, 0.9661], ["O", 0.8651, 0.4976, 0.7404], ["Hf", 0.6594, 0.4637, 0.7204], ["P", 0.2941, 0.9285, 0.773], ["O", 0.1578, 0.6631, 0.6561], ["Hf", 0.5878, 0.4369, 0.8385], ["P", 0.7567, 0.2771, 0.8101], ["P", 0.3815, 0.4595, 0.8898], ["O", 0.8091, 0.6666, 0.6046], ["Hf", 0.8759, 0.9702, 0.7407], ["O", 0.525, 0.3076, 0.6578], ["O", 0.2554, 0.2949, 0.7068], ["O", 0.5234, 0.5398, 0.7061], ["O", 0.1735, 0.3606, 0.6044], ["O", 0.0017, 0.484, 0.605], ["O", 0.4984, 0.2588, 0.7158], ["O", 0.8416, 0.6864, 0.9664], ["O", 0.6043, 0.4861, 0.7564], ["O", 0.3858, 0.6951, 0.7088], ["O", 0.813, 0.1596, 0.6034], ["Hf", 0.5414, 0.35, 0.9371], ["O", 0.3389, 0.6713, 0.6036], ["O", 0.4092, 0.8988, 0.76], ["O", 0.1399, 0.1182, 0.7977], ["O", 0.6454, 0.1137, 0.8147], ["O", 0.3753, 0.5845, 0.9039], ["O", 0.4794, 0.1444, 0.9185], ["O", 0.3748, 0.2457, 0.8343], ["O", 0.0582, 0.9597, 0.7285], ["O", 0.145, 0.3446, 0.8025], ["O", 0.4056, 0.957, 0.8588], ["O", 0.6493, 0.3383, 0.8084], ["O", 0.1148, 0.7321, 0.7038], ["O", 0.2644, 0.3129, 0.7593], ["Hf", 0.3134, 0.8134, 0.6838], ["O", 0.7554, 0.0828, 0.7348], ["Hf", 0.6358, 0.661, 0.7757], ["O", 0.3187, 0.0702, 0.7601], ["O", 0.9289, 0.3484, 0.9087], ["O", 0.9201, 0.0564, 0.9174], ["O", 0.6676, 0.8453, 0.6042], ["O", 0.311, 0.0102, 0.698], ["Hf", 0.5752, 0.94, 0.6311], ["Hf", 0.9708, 0.658, 0.6696], ["Hf", 0.498, 0.7484, 0.9317], ["O", 0.681, 0.3405, 0.6039], ["O", 0.0059, 0.1115, 0.8556], ["O", 0.4526, 0.7707, 0.6565], ["O", 0.1678, 0.8407, 0.9667], ["O", 0.9897, 0.9838, 0.6043], ["O", 0.7023, 0.8557, 0.7097], ["Hf", 0.76, 0.0776, 0.6904], ["O", 0.6733, 0.65, 0.6521], ["O", 0.7576, 0.27, 0.7027], ["O", 0.782, 0.5329, 0.8579], ["O", 0.9954, 0.001, 0.9666], ["Hf", 0.8341, 0.8383, 0.6294], ["Hf", 0.2024, 0.5234, 0.6303], ["Hf", 0.3434, 0.9786, 0.9458], ["O", 0.6004, 0.5868, 0.813], ["O", 0.2898, 0.4684, 0.6613], ["O", 0.6533, 0.69, 0.9213], ["O", 0.6678, 0.8363, 0.9647]]}, "definitions": "The barrier for holes is the channel's valence edge less the insulator's, and that for electrons is the insulator's conduction edge less the channel's. By our own rule, the glass's valence edge passes over one filled level for every 20 anions, which in oxides usually puts it 0.2 to 0.7 eV under the highest, and with nitrogen can put it further. Its conduction edge passes over up to as many empty levels that are spread over fewer than ten atoms.", "run_times": ["r²SCAN and HSE06 on the channel's crystal (8 atoms): 8 s on 16 vCPUs (Intel Xeon).", "melt, quench and vibrations of the glass with PET-MAD, 6 runs (110 atoms): 2,249 to 2,726 s each on 4 vCPUs (AMD EPYC).", "r²SCAN relaxation of the glass in the DFT code, 6 runs (110 atoms): 255 to 842 s each on 16 vCPUs (AMD EPYC).", "levels of the glass in the DFT code, once with HSE06 and twice with dielectric-dependent PBE0, 6 runs (110 atoms): 584 to 987 s each on 16 vCPUs (AMD EPYC, Intel Xeon).", "melt and quench of the insulator on the channel with PET-MAD, 10 runs (290 atoms): 772 to 2,811 s each on 16 vCPUs (AMD EPYC, Intel Xeon).", "r²SCAN relaxation of the stack in the DFT code, 10 runs (386 atoms): 265 to 628 s each on 16 vCPUs (AMD EPYC, Intel Xeon)."]}